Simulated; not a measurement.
{"formula": "Y2AtBr2", "space_group": "C2/m", "property": "relaxed structure and formation energy", "method": {"name": "r²SCAN+rVV10", "program": "our DFT code", "known_error": "On layered crystals in our tests, it missed measured formation enthalpies by 0.08 eV per atom and volumes by 1.9% on average."}, "notes": ["A learned potential took the relaxation's first steps, and DFT finished it. No distortion of lower symmetry was looked for, except any that an order of spins or orbitals brings, so the crystal may be unstable against one.", "The values with spin–orbit coupling rest on a further run, with no atom moved. All the others leave it out. In our tests on six compounds, our DFT code and VASP differed by 0.01 eV per atom on average in the coupling's effect on the formation energy.", "The hull is built from a list of measured and predicted phases of these elements, in the same method. Most of those were relaxed by a learned potential and then loosely by DFT, which in a few left the potential's cell as it was.", "A label such as Y1 counts that element's sites, in the structure's order.", "Our list of phases has no other structure of this formula, so none was compared.", "Nearly all the compounds of At from which the hull is built are copies of like elements' compounds, so a missing competing phase is likelier than usual.", "Spin–orbit coupling, left out unless a result names it, is strong in At. In our r²SCAN tests it raised four astatides' formation energies by 0.2 eV per At atom, lowered KAtF₄'s by as much, and narrowed the astatides' gaps by up to 0.9 eV.", "Astatine has no stable isotope, so this crystal is radioactive."], "caution": "Some of these results are doubtful; see the notes after them.", "values": {"formation_energy_eV_per_atom": -1.52, "energy_above_hull_meV_per_atom": 21, "band_gap_eV": 0.71, "gap_is_direct": false, "least_direct_gap_eV": 0.87, "density_g_per_cm3": 5.61, "volume_Å3_per_atom": 32.44, "magnetic_order": "none", "formation_energy_with_spin_orbit_eV_per_atom": -1.476, "band_gap_with_spin_orbit_eV": 0.71, "least_direct_gap_with_spin_orbit_eV": 0.86, "dimensions_of_bonding": 2, "is_polar": false, "nearest_neighbours_Å": {"Y–Br": 2.87, "Y–At": 3.18}, "neighbours": {"Y1": "2 Br at 2.91 Å, 2 At at 3.18 Å and 5 Y (1 at 3.26, 2 at 3.78 and 2 at 3.81 Å)", "Y2": "4 Br (1 at 2.87, 2 at 2.97 and 1 at 3.00 Å), 1 At at 3.20 Å and 4 Y (2 at 3.78 and 2 at 3.81 Å)", "At": "3 Y (2 at 3.18 and 1 at 3.20 Å)", "Br1": "3 Y (2 at 2.97 and 1 at 3.00 Å)", "Br2": "3 Y (1 at 2.87 and 2 at 2.91 Å)"}, "lowest_mixture_of_other_formulas": [{"formula": "Y2Br3", "space_group": "C2/m", "share_of_atoms": 0.667, "formation_energy_eV_per_atom": -1.764, "structure_is_from": "the Materials Project"}, {"formula": "YAt2", "space_group": "R3m", "share_of_atoms": 0.3, "formation_energy_eV_per_atom": -1.217, "structure_is_by_analogy": true}, {"formula": "Y", "share_of_atoms": 0.033}], "energy_above_that_mixture_meV_per_atom": 21}, "structure": {"cell": {"a": 17.406, "b": 3.973, "c": 10.921, "beta": 120.79}, "sites": [["Y", "4i", 0.0772, 0, 0.4578], ["Y", "4i", 0.3668, 0, 0.2126], ["At", "4i", 0.4499, 0, 0.7885], ["Br", "4i", 0.1682, 0, 0.0122], ["Br", "4i", 0.2848, 0, 0.3834]], "relaxed_in": "r²SCAN+rVV10", "before_relaxation": {"source": "a guess, made by putting other elements into another crystal's structure, with its cell estimated from like compounds, by learned potentials and a fit to DFT's volumes", "space_group": "C2/m", "cell": {"a": 18.197, "b": 3.989, "c": 11.227, "beta": 123.04}, "sites": [["Y", "4i", 0.074, 0, 0.4617], ["Y", "4i", 0.3655, 0, 0.2131], ["At", "4i", 0.4569, 0, 0.7851], ["Br", "4i", 0.1715, 0, 0.0092], ["Br", "4i", 0.2901, 0, 0.3813]]}}, "notes_on_the_results": {"notes": ["Through its 2 Br, Y1 shares corners with 4 Y (Y–Br–Y 82 to 86°). Through its 4 Br, Y2 shares edges with 2 Y, and corners with 4 Y (Y–Br–Y 82 to 84°). That count leaves out At.", "The strongest bonds, judged by their lengths, form layers, and the shortest contact between those is Br–Br at 3.88 Å.", "The formation energy is relative to hcp Y (ferromagnetic in r²SCAN+rVV10, unlike the real metal; the moments lower that metal by about 40 meV per Y atom), solid At₂ (a calculated form, as the solid has never been made) and solid Br₂.", "The relaxed crystal is itself among the listed phases, one built by analogy with a form of Y₂IBr₂.", "No moments survive from a start with parallel spins.", "The band gap is indirect, from Γ to a point near k = (0.06, 0.44, −0.07). The least direct gap lies at a point near k = (0.28, 0.38, −0.19). Here k is in the reciprocal axes of the conventional cell.", "Spin–orbit coupling changes the gap by at most a third, and on average narrows the direct gaps by under a third of the least one, so the bands are taken not to be inverted by it.", "At its size, the gap in r²SCAN+rVV10 is typically 20 to 40% too narrow, by our tests, and can be under half the real one."]}, "run_times": {"relaxation_and_ground_state": ["The learned potential PET-MAD, first guess at the structure, which DFT may not use (10 atoms): 8 s on 4 vCPUs (AMD EPYC).", "Our DFT code, r²SCAN+rVV10 single point, 2 runs (10 atoms): 43 s (40 k-points) and 2.4 min (36 k-points, spin-polarised) on 4 vCPUs (Intel Xeon).", "Our DFT code, r²SCAN+rVV10 single point (10 atoms, 160 k-points): 17 s on 16 vCPUs (Intel Xeon).", "Our DFT code, r²SCAN+rVV10 relaxation, 2 runs (10 atoms): 35 s (120 k-points, 2 steps) and 7.1 min (81 k-points, 22 steps) on 16 vCPUs (Intel Xeon).", "Our DFT code, r²SCAN+rVV10 single point with band energies, 3 runs (10 atoms, 81 k-points): from 15 s (bands at 30 k-points) to 31 s (bands at 138 k-points) on 16 vCPUs (Intel Xeon), summing to 63 s.", "Our DFT code, r²SCAN+rVV10+SOC single point with band energies, 2 runs (10 atoms, 40 k-points): 1.8 min (bands at 14 k-points) and 13 min (with a search for the band edges over many further k-points) on 16 vCPUs (Intel Xeon).", "Together these used 6.5 vCPU-hours."]}}